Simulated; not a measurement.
{"title": "Dissociative adsorption, on Ru(0001), with a quarter layer of O in hcp hollows (2×2): WF₆ dissociates at its bond to F", "sort": "dissociative adsorption", "process": "Steps of this sort occur in chemical vapour and atomic layer deposition. These molecules and this surface are one of many combinations that were calculated for comparison, and need not be a working process.", "equation": "WF₆ → WF₅* + F*", "notation": "A star marks what is bound to the surface.", "surface": "Ru(0001), with a quarter layer of O in hcp hollows (2×2)", "molecules": ["WF₆, tungsten hexafluoride"], "series": [{"series": "on several surfaces: WF₆ dissociates at its bond to F", "what_changes": "the surface", "here": "Ru(0001), with a quarter layer of O in hcp hollows (2×2)"}], "method": {"slab": "The slab was cut from the bulk crystal, with 4 atomic layers. The lowest 2 are held at the bulk's places. The cell has r²SCAN+rVV10's own lattice constants. For this record DFT relaxed all but the 32 held atoms of the slab's 68 (Ru₆₄O₄), in a periodic cell of 10.79 by 10.79 Å at 120° (1.01 nm²) that is 25 Å high.", "dft": "Plane-wave PAW DFT in our DFT code, with a cutoff of 570 eV (around which the plane waves fade out), a 3×3 mesh of k-points shifted from Γ by 0.5 and 0.5 of a step, Gaussian smearing of 0.2 eV and a dipole correction. Each gas is one molecule in a box, at the same cutoff. Structures were converged on r²SCAN+rVV10's own forces, to 0.03 eV/Å unless a doubt says otherwise, by our optimiser, in which a learned potential only chooses the next point. Each energy is then a single point with a search for lower electronic states, magnetic ones included. The values in rev-vdW-DF2 and RPBE are such single points on r²SCAN+rVV10's structures, and not those methods' own minima or saddles. RPBE has no dispersion term, so can put a state that dispersion binds, as it does a large adsorbed molecule, far too high.", "search": "Paths were searched with the potential PET-MAD (PET-MAD-S 1.6, learned from r²SCAN without spin), with D3(BJ) added. From 18 choices of reacting atoms it relaxed 220 poses with the bonds half made, tried to climb from 32 of them to saddles, and drove the bonds from 20 other starts, and found 31 paths, repeats included. The choices were of these sorts: with the molecule's W brought to an O atom bonded to three Ru, and its F to a Ru atom bonded to nine Ru; with the molecule's W brought to an O atom bonded to three Ru, and its F to a Ru atom bonded to one O and nine Ru; over one Ru atom; with the molecule's W brought to a Ru atom bonded to one O and nine Ru, and its F to a Ru atom bonded to nine Ru; with the molecule's W brought to a Ru atom bonded to nine Ru, and its F to a Ru atom bonded to one O and nine Ru; with the molecule's W brought to a Ru atom bonded to one O and nine Ru, and its F to a Ru atom bonded to one O and nine Ru; with only the ligand brought to a Ru atom bonded to nine Ru. A second learned potential made 180 further searches for saddles and relaxed 200 poses of the adsorbed gas. 6 of the lowest paths were then tried in DFT. The record gives one that runs downhill from the gas if there is one, and otherwise the lowest, preferring those without side reactions. Each saddle has a negative curvature in DFT, and was followed down on both sides. A lower path, or another reaction altogether, may exist. Any barrier between the gas and the path's start wasn't searched for in DFT.", "zero_point_terms": "They are harmonic, from the vibrations of 12 atoms at and around the reacting bonds, with all the others held. Each is for r²SCAN+rVV10's own states, and needn't suit a method whose value is between others.", "warnings": "The optimiser's points go through the program's interface for dynamics, which can warn of a trajectory's energy whenever the search jumps to an unrelated structure. A real change of electronic state at a given structure shows against its single point, and is then listed as a doubt."}, "known_errors": ["This sort of step missed our check against measurements. Against 10 barriers from the gas to the dissociation of H₂, CH₄ and NH₃ on elemental metals, derived from experiments, r²SCAN+rVV10 was off by 0.34 eV on average (55% of their mean size), and too low in 9. Of 24 differences over 0.3 eV between those cases, r²SCAN+rVV10 had the right sign in 24, and was off by 0.26 eV (35%) on average. Most of the references are for a rigid face, where ours relaxes. That of H₂ on Ru is on the way in from the gas, where ours is a later saddle. No precursor was checked.", "In 97 random steps of this kind, searched with one potential, a second search with twice the tries found a path more than 0.1 eV lower, or one with no barrier, in 16, where barriers averaged 0.9 eV. Three slower ones hadn't ended, and neither search can find a mechanism that wasn't among its routes.", "On our structures, mostly of non-metals, VASP's single points repeated 133 of r²SCAN+rVV10's barriers to 0.008 eV on average (1% of their mean size), and 159 reaction energies to 0.012 eV (1%). A finer k-mesh moved such values by under 0.01 eV on average (under 1%), and by 0.17 eV at most.", "Energies are electronic ones, extrapolated to no smearing, with no zero-point, thermal or entropy terms and no spin–orbit coupling. They hold for this slab and coverage, and the slab's size wasn't varied for this case."], "doubts": ["Some of these results are doubtful; see the notes after them."], "reacting_bonds": {"site_and_mechanism": "with the molecule's W brought to an O atom bonded to three Ru, and its F to a Ru atom bonded to one O and nine Ru", "bonds_to_break": ["W69–F70"], "pairs_that_the_search_drew_together": ["W69–O66", "F70–Ru53"]}, "outcome": "One saddle was found on the path.", "values": [{"quantity": "barrier, for a part of the step", "definition": "The energy of the saddle less that of intermediate 1.", "eV": null, "withheld_because": ["The barrier counts from a state in which the step's bond has already parted, so it's a later move's."]}, {"quantity": "saddle's energy from the gas, for a part of the step", "definition": "The energy of the saddle less that of the reactants apart. It's negative where the saddle lies below the gas's level.", "eV": {"r²SCAN+rVV10": -0.95, "rev-vdW-DF2": -0.56, "RPBE": 0.37}, "agreement": "The slab's 2 methods with dispersion agree on the sign, and span 0.39 eV, or 41% of r²SCAN+rVV10's value. RPBE, without dispersion, has the opposite sign to r²SCAN+rVV10.", "zero_point_term_to_add_eV": {"r²SCAN+rVV10": -0.01}}, {"quantity": "reverse barrier, for a part of the step", "definition": "The energy of the saddle less that of the path's end.", "eV": {"r²SCAN+rVV10": 0.07, "rev-vdW-DF2": 0.06, "RPBE": 0.03}, "agreement": "The slab's 2 methods with dispersion span 0.01 eV.", "zero_point_term_to_add_eV": {"r²SCAN+rVV10": -0.01}}, {"quantity": "largest rise", "definition": "Each method's own largest rise from one state to a later one, between the reactants and the products, among the states that it calculated. In r²SCAN+rVV10 it's from intermediate 1 to the saddle.", "eV": null, "withheld_because": ["The barrier counts from a state in which the step's bond has already parted, so it's a later move's."]}, {"quantity": "adsorption energy", "definition": "The energy of the adsorbed complex less that of the reactants apart. It's negative where the gas binds, before it reacts. Only places near the reacting sites were searched.", "eV": {"r²SCAN+rVV10": -0.93, "rev-vdW-DF2": -0.49, "RPBE": 0.54}, "agreement": "The slab's 2 methods with dispersion agree on the sign, and span 0.44 eV, or 47% of r²SCAN+rVV10's value. RPBE, without dispersion, has the opposite sign to r²SCAN+rVV10.", "zero_point_term_to_add_eV": {"r²SCAN+rVV10": 0.03}}, {"quantity": "reaction energy", "definition": "The energy of the path's end less that of the reactants apart. It's negative where the step releases energy. The product is the minimum in which this path ends, and may not be the lowest.", "eV": {"r²SCAN+rVV10": -1.02, "rev-vdW-DF2": -0.62, "RPBE": 0.34}, "agreement": "The slab's 2 methods with dispersion agree on the sign, and span 0.40 eV, or 39% of r²SCAN+rVV10's value. RPBE, without dispersion, has the opposite sign to r²SCAN+rVV10.", "zero_point_term_to_add_eV": {"r²SCAN+rVV10": 0.0}}, {"quantity": "reaction energy to the lowest product found", "definition": "The same equation's energy, to the lowest product of a separate search over sites and conformers, which a learned potential proposed and DFT relaxed. No path to that product was calculated. This case's series take this value. Its route or site, before it relaxed: with only the ligand brought to a Ru atom bonded to nine Ru. In it W69 is bonded to O65, F73, F75, F71, F72 and F74; F70 is bonded to Ru64 and Ru61.", "eV": {"r²SCAN+rVV10": -1.4, "rev-vdW-DF2": -0.95, "RPBE": 0.16}, "agreement": "The slab's 2 methods with dispersion agree on the sign, and span 0.45 eV, or 32% of r²SCAN+rVV10's value. RPBE, without dispersion, has the opposite sign to r²SCAN+rVV10."}], "notes": ["Where two minima follow each other on the path, the saddle between them wasn't located. They can differ in conformation or in bonding.", "No rate is given, since the barrier or the vibrations that were calculated don't support one."], "states": {"about": "All of these are r²SCAN+rVV10's, unless a key names another method. An atom's number is its place in the cell, and a bonded neighbour is any atom within about 1.3 times the sum of the covalent radii, which at a saddle can be a mere contact. Energies count from the surface before the step, with any arriving gas far away. An imaginary wavenumber is from DFT's curvature along a direction that the optimiser's model gave, so its size is a lower limit. Where a molecule has no bound empty level, its LUMO is a state of its box. A d band's centre is taken from 10 eV below the Fermi level to 5 eV above. The dipole is the whole cell's, and is positive where its positive end is on top.", "in_order": [{"state": "the surface before the step", "is": "a minimum", "bonded_neighbours_Å": {"Ru53": "O67 2.00, 9 Ru at 2.54 to 2.86", "O66": "Ru51 2.00, Ru63 2.00, Ru52 2.00"}, "bader_charges_e": {"Ru53": 0.24, "O66": -0.93}, "work_function_eV": 5.29, "d_band_centres_from_the_fermi_level_eV": {"Ru53": -1.88}, "dipole_e_Å": -0.09}, {"state": "the arriving gas", "is": "a molecule of WF₆", "lengths_Å": {"W69–F70": 1.84}, "bonded_neighbours_Å": {"W69": "F75 1.84, F74 1.84, F73 1.84, F70 1.84, F71 1.84, F72 1.84", "F70": "W69 1.84"}, "bader_charges_e": {"W69": 3.51, "F70": -0.58}, "homo_lumo_gap_eV": {"r²SCAN+rVV10": 5.94}}, {"state": "the adsorbed complex", "is": "a minimum off the path, the lowest that was found with the gas whole, which may lie at another site", "energy_eV": -0.93, "lengths_Å": {"W69–F70": 1.86, "W69–O66": 1.79, "F73–Ru56": 2.03}, "bonded_neighbours_Å": {"Ru56": "F73 2.03, 9 Ru at 2.56 to 2.74", "O66": "W69 1.79, Ru51 1.99", "W69": "O66 1.79, F72 1.85, F75 1.85, F70 1.86, F74 1.87, F71 2.17, F73 2.19", "F70": "W69 1.86", "F73": "Ru56 2.03, W69 2.19"}, "bader_charges_e": {"Ru56": 0.27, "O66": -1.0, "W69": 3.35, "F70": -0.6, "F73": -0.68, "sum over the atoms from the gas": -0.4}, "work_function_eV": 6.76, "dipole_e_Å": -0.92, "other_bonds_since_the_reactants": "Ru52–F71 and Ru56–F73 formed, and Ru52–O66 and Ru63–O66 parted"}, {"state": "the path's start", "is": "a minimum", "energy_eV": -0.78, "lengths_Å": {"W69–F70": 2.18, "W69–O66": 1.78, "F70–Ru53": 5.4}, "other_bonds_since_the_reactants": "Ru52–F72, Ru56–F75 and Ru63–F70 formed, and Ru52–O66 and Ru63–O66 parted"}, {"state": "intermediate 1", "is": "a minimum", "energy_eV": -1.24, "lengths_Å": {"W69–F70": 3.87, "W69–O66": 1.78, "F70–Ru53": 4.33}, "bonded_neighbours_Å": {"Ru53": "O67 1.99, 9 Ru at 2.54 to 2.87", "O66": "W69 1.78, Ru51 2.02", "W69": "O66 1.78, F71 1.83, F72 1.85, F74 1.87, F73 1.87, F75 2.00", "F70": "Ru64 2.23, Ru63 2.24, Ru52 2.25"}, "bader_charges_e": {"Ru53": 0.27, "O66": -0.99, "W69": 3.34, "F70": -0.66, "sum over the atoms from the gas": -0.47}, "work_function_eV": 6.14, "dipole_e_Å": -0.57, "other_bonds_since_the_reactants": "Ru52–F70, Ru56–F75, Ru63–F70 and Ru64–F70 formed, and Ru52–O66 and Ru63–O66 parted"}, {"state": "the saddle", "is": "a saddle", "energy_eV": -0.95, "lengths_Å": {"W69–F70": 4.15, "W69–O66": 1.77, "F70–Ru53": 3.02}, "imaginary_wavenumber_per_cm": 61, "bonded_neighbours_Å": {"Ru53": "O67 1.99, 9 Ru at 2.56 to 2.83", "O66": "W69 1.77, Ru51 2.02", "W69": "O66 1.77, F71 1.83, F72 1.85, F73 1.87, F74 1.88, F75 2.01", "F70": "Ru52 2.12, Ru49 2.17"}, "bader_charges_e": {"Ru53": 0.3, "O66": -0.99, "W69": 3.33, "F70": -0.64, "sum over the atoms from the gas": -0.45}, "work_function_eV": 6.15, "dipole_e_Å": -0.58, "other_bonds_since_the_reactants": "Ru49–F70, Ru52–F70 and Ru56–F75 formed, and Ru52–O66 and Ru63–O66 parted"}, {"state": "the path's end", "is": "a minimum", "energy_eV": -1.02, "lengths_Å": {"W69–F70": 3.96, "W69–O66": 1.77, "F70–Ru53": 2.23}, "bonded_neighbours_Å": {"Ru53": "O67 2.01, F70 2.23, 9 Ru at 2.56 to 2.86", "O66": "W69 1.77, Ru51 2.02", "W69": "O66 1.77, F71 1.83, F72 1.85, F73 1.87, F74 1.87, F75 2.01", "F70": "Ru52 2.21, Ru53 2.23, Ru49 2.26"}, "bader_charges_e": {"Ru53": 0.42, "O66": -0.99, "W69": 3.33, "F70": -0.64, "sum over the atoms from the gas": -0.45}, "work_function_eV": 6.14, "dipole_e_Å": -0.57, "other_bonds_since_the_reactants": "Ru49–F70, Ru52–F70 and Ru56–F75 formed, and Ru52–O66 and Ru63–O66 parted"}]}, "structures": {"about": "Positions in Å of the reacting groups and the atoms that hold them, with the vacuum along +z. The slab is periodic in its plane, so two bonded atoms may be printed a cell apart. The minima and saddles are r²SCAN+rVV10's.", "the path's start": "Ru49 -3.98 10.10 12.34; Ru51 -1.32 5.41 12.26; Ru52 -2.72 7.84 12.27; Ru53 -1.43 10.11 12.35; Ru56 -0.05 7.76 12.34; Ru63 -4.06 5.45 12.37; O66 -1.33 5.27 14.25; W69 -1.92 6.46 15.45; F70 -3.74 5.72 14.49; F71 -2.87 5.54 16.71; F72 -2.82 7.86 14.37; F73 -1.92 7.98 16.54; F74 -0.46 6.01 16.47; F75 -0.41 7.58 14.45", "the saddle": "Ru49 -3.97 10.07 12.39; Ru51 -1.35 5.44 12.34; Ru52 -2.74 7.84 12.29; Ru53 -1.39 10.11 12.32; Ru56 -0.02 7.78 12.30; Ru63 -4.09 5.43 12.29; O66 -1.43 5.62 14.36; W69 -0.61 6.31 15.77; F70 -3.47 8.77 14.04; F71 -1.12 5.10 17.05; F72 -1.98 7.45 16.25; F73 0.56 7.29 16.84; F74 0.91 5.29 15.35; F75 -0.01 7.70 14.46", "the path's end": "Ru49 -3.99 10.09 12.35; Ru51 -1.35 5.43 12.35; Ru52 -2.73 7.83 12.28; Ru53 -1.42 10.09 12.35; Ru56 -0.02 7.77 12.30; Ru63 -4.10 5.44 12.30; O66 -1.41 5.61 14.36; W69 -0.65 6.35 15.78; F70 -2.68 9.24 13.98; F71 -1.14 5.16 17.08; F72 -2.07 7.45 16.20; F73 0.44 7.42 16.85; F74 0.91 5.37 15.44; F75 -0.04 7.72 14.45"}, "notes_on_the_results": {"doubts": ["W69–F70 parted between the path's start and intermediate 1, where no saddle was located, so the saddles given are those of other parts of the step.", "The barrier counts from intermediate 1, in which a bond has already changed, and which lies 0.31 eV below the whole adsorbed gas."]}, "run_times": ["search for the step's paths with the learned potential PET-MAD and D3(BJ) (75 atoms): 3,142 s on 16 vCPUs (AMD EPYC).", "first guesses at the step's saddles with the learned potential PET-MAD and D3(BJ) (75 atoms): 196 s on 16 vCPUs (AMD EPYC).", "searches for saddles and their ends with a learned potential, and not DFT, 3 runs (75 atoms): 39 to 351 s each on one shared H100.", "turning groups about their bonds, with no energies: 2 s on 4 vCPUs (AMD EPYC).", "relaxations with a learned potential, and not DFT, 2 runs (75 atoms): 24 to 73 s each on one shared H100.", "checks of the proposed structures with the learned potential PET-MAD and D3(BJ), 2 runs (75 atoms): 17 to 87 s each on 8 vCPUs (AMD EPYC, Intel Xeon).", "r²SCAN+rVV10 relaxation in our DFT code, with the learned potential PET-MAD choosing the steps, 8 runs (68 to 75 atoms): 164 to 461 s each on 16 vCPUs (AMD EPYC, Intel Xeon).", "r²SCAN+rVV10 single point in our DFT code, with a search for lower electronic states, 12 runs (68 to 75 atoms): 1,110 to 3,077 s each on 16 vCPUs (AMD EPYC, Intel Xeon).", "r²SCAN+rVV10 relaxation of a molecule in our DFT code, with the learned potential PET-MAD choosing the steps (7 atoms): 19 s on 8 vCPUs (AMD EPYC).", "r²SCAN+rVV10 single point of a molecule in our DFT code, with a search for lower electronic states (7 atoms): 31 s on 8 vCPUs (AMD EPYC).", "r²SCAN+rVV10 search for saddles and their ends in our DFT code, with the learned potential PET-MAD choosing the steps (75 atoms): 7,614 s on 16 vCPUs (Intel Xeon).", "search for the lowest product with the learned potential PET-MAD and D3(BJ) (75 atoms): 276 s on 16 vCPUs (Intel Xeon).", "rev-vdW-DF2 single point in our DFT code, with a search for lower electronic states, 3 runs (68 to 75 atoms): 660 to 1,152 s each on 16 vCPUs (Intel Xeon).", "RPBE single point in our DFT code, with a search for lower electronic states, 3 runs (68 to 75 atoms): 662 to 1,407 s each on 16 vCPUs (AMD EPYC 9755, Intel Xeon).", "rev-vdW-DF2 single point of a molecule in our DFT code, with a search for lower electronic states (7 atoms): 14 s on 8 vCPUs (AMD EPYC).", "RPBE single point of a molecule in our DFT code, with a search for lower electronic states (7 atoms): 11 s on 8 vCPUs (AMD EPYC).", "rev-vdW-DF2 single points on 3 structures in our DFT code, with a search for lower electronic states (75 atoms): 3,712 s on 16 vCPUs (Intel Xeon).", "RPBE single points on 3 structures in our DFT code, with a search for lower electronic states (75 atoms): 3,000 s on 16 vCPUs (Intel Xeon).", "r²SCAN+rVV10 force constants by finite differences in our DFT code, 5 runs (68 to 75 atoms): 2,632 to 6,578 s each on 16 vCPUs (AMD EPYC, Intel Xeon).", "r²SCAN+rVV10 force constants by finite differences in our DFT code (7 atoms): 131 s on 8 vCPUs (AMD EPYC)."]}